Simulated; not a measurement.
{"formula": "Rb2CrO4", "space_group": "Pnma", "property": "band gap under pressure", "method": {"name": "r²SCAN, from cells of slightly less and more volume with the shape and atoms relaxed, at 0 K", "program": "dft", "known_error": "In our tests of r²SCAN on nine mostly stiff crystals without moments, the gap's dE/d ln V was on average 1.0 eV from the measured one and its dE/dP 7 meV per GPa, though a soft crystal's error per GPa can be many times that."}, "notes": ["The remaining notes are on the crystal's structure and ground state.", "In a chromate or an alkali metal's vanadate, the gap in r²SCAN can be too wide, as four were by 15 to 23% in our tests."], "caution": "Some of these results are doubtful; see the notes after them.", "values": {"gap_slope_with_pressure_meV_per_GPa": 6.5, "gap_slope_with_log_volume_eV": -0.18, "least_direct_gap_slope_with_log_volume_eV": -0.18, "hydrostatic_bulk_modulus_GPa": 28.0}, "structure": {"cell": {"a": 8.007, "b": 6.042, "c": 10.714}, "sites": [["Rb", "4c", 0.0161, 0.25, 0.1964], ["Rb", "4c", 0.3327, 0.25, 0.9106], ["Cr", "4c", 0.2666, 0.25, 0.5786], ["O", "4c", 0.2053, 0.25, 0.4319], ["O", "4c", 0.471, 0.25, 0.5863], ["O", "8d", 0.1928, 0.0279, 0.6476]], "relaxed_in": "r²SCAN", "starting_structure": "a measured one from the Crystallography Open Database"}, "ground_state": {"method": "r²SCAN", "program": "dft", "energy_above_hull_meV_per_atom": 0, "band_gap_eV": 3.42, "magnetic_order": "none"}, "notes_on_the_results": {"notes": ["With 2% less and more volume (steps of 0.02 in ln V), and the shape and atoms relaxed, the pressure changes by +0.59 and −0.53 GPa, which is a bulk modulus of 28.0 GPa. Each 1% of volume changes a by 0.26%, b by 0.37% and c by 0.36%.", "The r²SCAN gap changes by +4 meV when squeezed and by −3 meV when stretched, so dE/d ln V is −0.18 eV and dE/dP is 6.5 meV per GPa.", "The gap stays direct, so the least direct gap has nearly the same slope.", "A slope of under 1 eV in the volume is within the method's error, so even its sign is unsure."]}, "run_times": {"this_property": ["r²SCAN relaxation in a fixed cell, 6 runs (28 atoms, 72 k-points): from 14 s (2 steps) to 32 s (5 steps) on 16 vCPUs (AMD EPYC), summing to 2.1 min.", "r²SCAN single point with band energies, 3 runs (28 atoms, 24 k-points): from 13 s (bands at 52 k-points) to 13 s (bands at 33 k-points) on 16 vCPUs (AMD EPYC), summing to 39 s.", "Together these used 45 vCPU-minutes."]}}